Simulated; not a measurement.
{"formula": "La3Co3Al", "space_group": "Cmcm", "property": "Bader charges", "method": {"name": "r²SCAN, with Bader's analysis of the density", "program": "our DFT code", "known_error": "In our tests on over 100 crystals, our DFT code's and VASP's mean charges of an element differed by 0.01 e in the median, and by about 0.3 e at most, in perchlorates, where our DFT code's match a calculation with all the electrons."}, "notes": ["Sites are numbered by element in the order of the structure's list, and are given only where an element's atoms differ by 0.05 e or more.", "A Bader charge is not an oxidation state: in a salt it's usually smaller, and in an alloy it also counts how the atoms share the space.", "Our own script averages the atoms' charges, and gives any maximum of the density on a bond between two like atoms of a non-metal or metalloid to those atoms.", "Electrons between the atoms, as in an electride, count as an atom's unless the density has a maximum there.", "The remaining notes are on the crystal's structure and ground state.", "r²SCAN puts the magnetic metals Cr, Fe and Co too low in energy beside many of their compounds, so one that has been made can seem unstable, most of all where that element is among its competing phases.", "r²SCAN can give a metal moments that are too large, or that the real one lacks, and can choose the wrong order."], "caution": "The crystal's structure or ground state is in some doubt; see the notes after the results.", "values": {"mean_charges_e": {"La": 1.06, "Co": -1.18, "Al": 0.36}, "charges_of_unlike_sites_e": {"Co1": -1.09, "Co2": -1.23}, "mean_basin_volumes_Å3": {"La": 24.8, "Co": 20.9, "Al": 17.2}}, "structure": {"cell": {"a": 4.345, "b": 10.985, "c": 12.946}, "sites": [["La", "4c", 0, -0.0245, 0.25], ["La", "8f", 0, 0.2655, 0.1075], ["Co", "4c", 0, 0.643, 0.25], ["Co", "8f", 0, 0.4384, 0.5832], ["Al", "4a", 0, 0, 0]], "relaxed_in": "r²SCAN", "starting_structure": "a calculated one from the Alexandria database"}, "ground_state": {"method": "r²SCAN", "program": "our DFT code", "energy_above_hull_meV_per_atom": 89, "magnetic_order": "antiferromagnetic"}, "notes_on_the_results": {"notes": ["The remaining notes are on the crystal's structure and ground state.", "The crystal's relaxation moved far from the starting structure."]}, "run_times": {"this_property": ["Our DFT code, r²SCAN single point with Bader charges (28 atoms, 162 k-points, spin-polarised): 2.7 min on 16 vCPUs (AMD EPYC)."]}}